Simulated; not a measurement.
{"title": "A matched pair for the selective deposition of Ru: Ru(dmbd)(CO)₃, with SiMe₂(NMe₂)₂ as the inhibitor, on Ru(0001) and on SiO₂", "precursor": "Ru(dmbd)(CO)₃ [tricarbonyl(2,3-dimethylbutadiene)ruthenium]", "inhibitor": "SiMe₂(NMe₂)₂ [bis(dimethylamino)dimethylsilane]", "co-reactant": "H₂ [hydrogen]", "series": ["Selective deposition: each precursor, after SiMe₂(NMe₂)₂ [bis(dimethylamino)dimethylsilane], on two surfaces. The first is bare Ru(0001), and the second is amorphous SiO₂ with 4.1 OH per nm²", "Selective deposition: Ru(dmbd)(CO)₃ [tricarbonyl(2,3-dimethylbutadiene)ruthenium], after each inhibitor, on two surfaces. The first is bare Ru(0001), and the second is amorphous SiO₂ with 4.1 OH per nm²"], "method": "Plane-wave PAW DFT, on periodic slabs. Learned potentials quenched any glass and proposed the poses and paths, and r²SCAN+rVV10 refined the lowest, so it gives the structures, bond lengths and charges. The other functionals' energies are single points on those structures, with hybrids only where the slab has a gap. A lower pose or path may exist, and only a few sorts of first reaction were searched. On a layer those were up to three sorts at what is left of the surface, and one attack on the inhibitor.", "known_errors": "Such calculations failed our test of whether they predict a measured selectivity. A kinetic rule, which we fixed beforehand, turned their energies into a call of growth on one surface, on the other, or with no selectivity. It was right for 22 of 50 published cases (44%), where always saying “no selectivity” is right for 25. Of the 25 selective cases it got 6 and had 3 backwards, and it called 9 of the other 25 selective. Where all the functionals agreed it was right for 19 of 38. On 24 further cases it got 11, as does that same guess. This tests the slabs, the energies and that rule together, and says nothing of any one energy's accuracy. The simpler comparisons of rates that are given here weren't tested themselves, and neither they nor the methods' agreement should be read as a forecast of whether or where a film grows. Each surface is one small, ideal patch, which is taken to stay as it is. A rate is that of the most reactive site that was found, however scarce, so a face with few such sites can seem as reactive as one with many. Steps, grain boundaries, dirt, later reactions, the precursor's decomposition in the gas and the growth of nuclei are left out, so a ratio of first steps' rates isn't a film's selectivity. This method's transition states missed our check against measurements: r²SCAN+rVV10 put 18 of 19, mostly of small molecules on silicon and metals, lower against the gas than experiments do, and was off by 0.38 eV on average (76% of their mean size, or 3.7 decades in a rate at 250 °C), and rev-vdW-DF2 by 0.30 eV (59%). A second check judged r²SCAN+rVV10's mean errors by pass marks that we fixed beforehand. Its measurements are mostly of small molecules, and its desorptions mostly of weakly bound ones, near 200 K. The 55 free-energy barriers to desorption from metals were 22% off, mostly too high, which passes, but is no better than guessing one value for all (rev-vdW-DF2 was 30% off, mostly too low, and misses). Without Au and Ag r²SCAN+rVV10's error is 32%, which would miss. The 31 on bare oxides and graphite were 18% off, which passes (rev-vdW-DF2 was 29% off, and misses). The 20 prefactors of desorption were 1.5 decades off, mostly too high, which only just passes, but is no better than guessing one value for all. The 16 free-energy barriers to a first reaction on metals were 26% off, mostly too low, which misses (rev-vdW-DF2 was 26% off, mostly too low, and misses). The 14 free-energy barriers to a layer's decomposition on metals were 51% off, mostly too high, which misses, and is no better than guessing one value for all (rev-vdW-DF2 was 50% off, and misses). The worst was four times too high, in a perfect layer that left its fragments no free site, and 3 more layers gave no value. The 10 chances that a precursor reacts at a collision were 4.2 decades off, too high in 8, which misses, and is no better than guessing one value for all (rev-vdW-DF2 was 4.0 decades off, too high in 8, and misses). About half of those references are our estimates from the dose that saturates a face, whereas the calculation is for its best site. The 12 chances that H₂ or CH₄ reacts at a collision with a metal were 1.6 decades off, too high in 12, which passes (rev-vdW-DF2 was 1.0 decades off, too high in 10, and passes). The 43 full layers' densities were 27% off, which misses. On metals the outcome was right for 42 of 43 molecules that react on heating, and 18 of 27 that leave whole, which misses. Another 5 of its slowest cases hadn't ended. No rate was checked for a precursor of Mo, Ru or Hf, on a native oxide, or for any precursor on a layer. The SiO₂ slab isn't in its lowest form. The values here count from the slab as it was prepared, unless they say otherwise.", "definitions": "Energies are electronic ones, in eV, with no zero-point term. A binding energy, a top and a reaction energy count from the surface and the molecule apart, and are negative where they lie lower. A reaction's top is its highest saddle, or what stands in for one, and its products may lie higher still. Its barrier is that top above the whole molecule's bound state, as it's given. No barrier was searched between that state and the gas or a path's start, so the desorption barrier is taken as the binding's size. A reaction's values are those of the site where its path was followed, and its product may lie lower at another. A table of the fastest reaction's rates takes each method's own fastest at each temperature. But on a layer each reaction's way in from the gas was followed too, and gives the top where it's the harder step. A layer's loss counts from the intact layer, with any co-reactant apart. It's that of one of the better-held molecules, so a weaker one may go sooner, and the last ones later. A method that has no value for it is given r²SCAN+rVV10's in the fates. Those and the uptakes are a freshly dosed layer's, before any co-reactant. A star marks what is bound to the surface, and ·H a molecule or ligand that has taken up a hydrogen.", "rates": {"about": "Rates are by transition-state theory, from each named method's energies on r²SCAN+rVV10's structures, with a value for each temperature. The spread is the range of the methods' logarithms. rev-vdW-DF2 and optB88-vdW are close kin, so their agreement shows little. Gases are ideal, with their translation, rigid rotation, symmetry number and spin. Calculated vibrations are r²SCAN+rVV10's harmonic ones, of the whole molecule and of the surface's light atoms that it engages. A small imaginary one counts as real, and any under 50 cm⁻¹ is raised to that. Estimated vibrations come from a rule of ours, which turns a gas's rigid motions into soft vibrations and is fitted to calculated ones, so their prefactors are only typical ones. On 919 calculated states, most of them outside that fit, it misses the free energy's thermal part by 12% on average (about 13-fold in a rate at 280 °C), and by far more with bulky ligands, so it's shifted to match a like calculated state where there is one. For a bulky precursor that is bonded or reacting on an insulator's layer, that shift instead comes from fits of ours to how tightly its structure is held, made on about 4,000 calculated states. With each face left out in turn, they miss those states' thermal part by 5% on average (about threefold in a rate at 250 °C). They're less sure in the most crowded states, and at a top that is no saddle. On a conductor's layer the same fits are used, and are less sure, since they were made on insulators. They're corrected there by half of their mean miss on the clean face, for that precursor or else for others. Every site is taken to cover 0.2 nm², to match the calculated one, to ignore its neighbours and to trap each molecule that strikes it while it's empty. Desorption follows from that by detailed balance. “At once” marks a constant over kT/h, about 10¹³ s⁻¹, where this theory fails and no spread is given. A reaction's rate is how fast an unreacted site is converted for good, if that were its only reaction. A product can fall back until its by-product leaves, or until a further step uses it up, which is assumed to take a second. Only the time that a site spends unreacted is counted, so a rate can exceed that step's. A reaction with no barrier, whose product lies below the bound molecule, is taken straight from the gas, with no wait as that molecule, so its rate is an upper limit. A layer's group that leaves as a molecule counts as lost only once it's in the gas. An H atom that splits off an arriving molecule on a metal is assumed not to return. The rate includes the wait for a molecule, so it can't exceed the collisions, and methods that all reach that limit may still differ on the barrier. Tunnelling, other conformers and a weakly bound molecule's free gliding are left out, so the spread isn't the whole error. These are single steps on an ideal face, and not rates of growth.", "celsius": [150, 250, 350], "pressures_Pa": {"precursor": 10, "inhibitor": 100, "co-reactant": 100}}, "surfaces": {"Ru(0001)": {"is": "bare Ru(0001)", "work_function_eV": {"r²SCAN+rVV10": 5.15}}, "SiO₂": {"is": "amorphous SiO₂ with 4.1 OH per nm²", "note": "This is one patch of 1.5 nm² of one glass, whose sites differ from each other and from other patches'. It has strained small rings, and hollows about 5 Å deep.", "slab's_band_edges_from_the_vacuum_eV": {"r²SCAN+rVV10": {"highest_filled": -8.15, "lowest_empty": -1.93}, "HSE06-D3(BJ)": {"highest_filled": -9.09, "lowest_empty": -1.75}}}}, "precursor_on_the_clean_surfaces": {"Ru(0001)": {"cell": "1.01 nm², 64 atoms before the gas, 3×3 k-points and 540 eV", "whole_molecule": {"held_by": "9 bonds between its C and the face's Ru, 3 bonds between its O and the face's Ru and 3 bonds between its Ru and the face's Ru", "shortest_distances_Å": {"its C to the face's Ru": 2.13, "its O to the face's Ru": 2.13, "its Ru to the face's Ru": 2.76}, "its_most_stretched_bond": "C–O, by 9%", "bader_charge_of_the_bound_molecule_e": -1.48, "binding_energy_eV": {"r²SCAN+rVV10": -4.14, "rev-vdW-DF2": -3.49, "optB88-vdW": -3.22, "spread": "0.92 eV (22%)"}, "vibrations": "calculated", "desorption": {"log10_prefactor_per_second_at_250_C": 20.8, "log10_rate_constant_per_second": {"r²SCAN+rVV10": [-28.4, -19.0, -12.6], "rev-vdW-DF2": [-20.7, -12.7, -7.4], "optB88-vdW": [-17.4, -10.1, -5.1], "spread": [11.0, 8.9, 7.5]}}}, "fastest_reaction_by_r²SCAN+rVV10_at_250_C": {"equation": "Ru(dmbd)(CO)₃ → Ru(dmbd)(CO)₂* + CO*", "doubts": ["Some of these results are doubtful; see the notes after them."], "sort": "scission of its Ru–CO bond", "bader_charge_of_the_gas's_atoms_at_its_end_e": -1.04, "reaction_energy_eV": {"r²SCAN+rVV10": -4.6, "rev-vdW-DF2": -3.95, "optB88-vdW": -3.8, "spread": "0.80 eV (17%)"}, "vibrations": "calculated", "notes_on_the_results": {"doubts": ["No barrier was found on the path to its product, so its rate is an upper limit.", "Its reaction energy is that of a lower form of the product, to which no way was calculated."]}}, "log10_rate_of_the_fastest_reaction_per_site_per_second": {"r²SCAN+rVV10": [4.2, 4.1, 4.1], "rev-vdW-DF2": [4.2, 4.1, 4.1], "optB88-vdW": [4.2, 4.1, 4.1], "spread": [0.0, 0.0, 0.0]}, "other_reactions": [{"equation": "Ru(dmbd)(CO)₃ → C₉H₉O₃Ru* + H*, by C–H scission", "doubts": ["Some of these results are doubtful; see the notes after them."], "r²SCAN+rVV10": {"reaction_energy_eV": -4.82}, "notes_on_the_results": {"doubts": ["In its product's settled form a further bond (Ru–C) is 43% longer than in the gas, and so has all but parted.", "Its reaction energy is that of a lower form of the product, to which no way was calculated."]}}]}, "SiO₂": "It isn't given here."}, "inhibitor_on_the_clean_surfaces": {"Ru(0001)": {"cell": "1.01 nm², 64 atoms before the gas, 3×3 k-points and 510 eV", "whole_molecule": {"held_by": "2 bonds between its N and the face's Ru", "shortest_distances_Å": {"its N to the face's Ru": 2.3}, "its_most_stretched_bond": "Si–N, by 4%", "bader_charge_of_the_bound_molecule_e": 0.05, "binding_energy_eV": {"r²SCAN+rVV10": -2.08, "rev-vdW-DF2": -1.63, "optB88-vdW": -1.66, "spread": "0.45 eV (22%)"}, "vibrations": "calculated", "desorption": {"log10_prefactor_per_second_at_250_C": 20.5, "log10_rate_constant_per_second": {"r²SCAN+rVV10": [-3.6, 1.0, 4.1], "rev-vdW-DF2": [1.7, 5.3, 7.8], "optB88-vdW": [1.4, 5.0, 7.5], "spread": [5.3, 4.3, 3.7]}}}, "fastest_reaction_by_r²SCAN+rVV10_at_250_C": {"equation": "SiMe₂(NMe₂)₂ → C₆H₁₇N₂Si* + H*, by C–H scission", "doubts": ["Some of these results are doubtful; see the notes after them."], "sort": "scission of one of its C–H bonds", "lengths_at_its_top_Å": {"C–H, parting": 1.42}, "bader_charge_of_the_gas's_atoms_at_its_end_e": -0.55, "barrier_eV": {"r²SCAN+rVV10": 0.23, "rev-vdW-DF2": 0.26, "optB88-vdW": 0.39, "spread": "0.16 eV (70%)"}, "top_eV": {"r²SCAN+rVV10": -1.84, "rev-vdW-DF2": -1.37, "optB88-vdW": -1.27, "spread": "0.57 eV (31%)"}, "reaction_energy_eV": {"r²SCAN+rVV10": -2.75, "rev-vdW-DF2": -2.23, "optB88-vdW": -2.15, "spread": "0.60 eV (22%)"}, "vibrations": "calculated", "log10_prefactor_per_second_at_250_C": 12.3, "notes_on_the_results": {"doubts": ["Its reaction energy is that of a lower form of the product, to which no way was calculated."]}}, "log10_rate_of_the_fastest_reaction_per_site_per_second": {"r²SCAN+rVV10": [5.3, 5.3, 5.2], "rev-vdW-DF2": [5.3, 5.3, 5.2], "optB88-vdW": [5.3, 5.3, 5.2], "spread": [0.0, 0.0, 0.0]}, "other_reactions": [{"equation": "SiMe₂(NMe₂)₂ → SiMe₂(NMe₂)* + NMe₂*", "r²SCAN+rVV10": {"reaction_energy_eV": -2.41}, "notes_on_the_results": {"doubts": ["At 250 °C its product mostly falls back."]}}]}, "SiO₂": {"cell": "1.45 nm², 101 atoms before the gas, 1×1 k-points and 540 eV", "whole_molecule": {"held_by": "2 hydrogen bonds between its N and the face's H", "shortest_distances_Å": {"its N to the face's H": 1.6}, "bader_charge_of_the_bound_molecule_e": 0.17, "binding_energy_eV": {"r²SCAN+rVV10": -1.3, "rev-vdW-DF2": -1.23, "optB88-vdW": -1.45, "HSE06-D3(BJ)": -1.28, "ωB97M-V": -1.21, "spread": "0.24 eV (18%)"}, "vibrations": "calculated", "desorption": {"log10_prefactor_per_second_at_250_C": 20.2, "log10_rate_constant_per_second": {"r²SCAN+rVV10": [5.7, 8.5, 10.3], "rev-vdW-DF2": [6.5, 9.1, 10.9], "optB88-vdW": [3.9, 7.0, 9.1], "HSE06-D3(BJ)": [5.9, 8.6, 10.4], "ωB97M-V": [6.7, 9.3, 11.0], "spread": [2.8, 2.3, 1.9]}}}, "fastest_reaction_by_r²SCAN+rVV10_at_250_C": {"equation": "O–H* + SiMe₂(NMe₂)₂ → O–SiMe₂(NMe₂)* + HNMe₂", "sort": "exchange of its NMe₂ with the face's O–H", "lengths_at_its_top_Å": {"O–H, parting": 1.95, "H–N, forming": 1.02, "Si–O, forming": 2.2}, "barrier_eV": {"r²SCAN+rVV10": 0.5, "rev-vdW-DF2": 0.55, "optB88-vdW": 0.45, "HSE06-D3(BJ)": 0.6, "ωB97M-V": 0.35, "spread": "0.25 eV (50%)"}, "top_eV": {"r²SCAN+rVV10": -0.8, "rev-vdW-DF2": -0.68, "optB88-vdW": -0.99, "HSE06-D3(BJ)": -0.69, "ωB97M-V": -0.86, "spread": "0.31 eV (39%)"}, "desorption_barrier_of_the_by_product_eV": {"r²SCAN+rVV10": 0.41, "rev-vdW-DF2": 0.37, "optB88-vdW": 0.54, "HSE06-D3(BJ)": 0.41, "ωB97M-V": 0.45, "spread": "0.17 eV (41%)"}, "vibrations": "calculated", "log10_prefactor_per_second_at_250_C": 11.3}, "log10_rate_of_the_fastest_reaction_per_site_per_second": {"r²SCAN+rVV10": [3.6, 2.3, 1.4], "rev-vdW-DF2": [2.3, 1.2, 0.4], "optB88-vdW": [4.6, 4.1, 2.9], "HSE06-D3(BJ)": [2.3, 1.2, 0.4], "ωB97M-V": [4.4, 2.9, 1.8], "spread": [2.3, 2.9, 2.5]}}}, "inhibitor_layers": {"Ru(0001)": {"form": "a layer of SiC₆H₁₇N₂ from SiMe₂(NMe₂)₂, held by C–Ru and N–Ru bonds (SiMe₂(NMe₂)₂ → SiC₆H₁₇N₂* + ½ H₂)", "molecules_in_the_cell": 3, "molecules_per_nm2": 1.9, "height_Å": 5.5, "bonds_to_the_face": {"C–Ru": {"for_each_molecule": 1.7, "mean_Å": 2.22}, "N–Ru": {"for_each_molecule": 1.3, "mean_Å": 2.29}}, "share_of_the_face_hidden_from_above": 0.93, "widest_opening_from_above_Å": 1.3, "widest_opening_with_one_missing_Å": 5.4, "energy_of_adding_the_first_eV": {"r²SCAN+rVV10": -2.2, "rev-vdW-DF2": -1.79, "optB88-vdW": -1.77, "spread": "0.43 eV (20%)"}, "loss_by_heat": {"equation": "C₆H₁₇N₂Si* → CH₂* + C₅H₁₅N₂Si*", "doubts": ["Only the scission of one of each molecule's Si–C bonds was searched. Its other bonds may part far sooner.", "Some of these results are doubtful; see the notes after them."], "top_eV": {"r²SCAN+rVV10": 0.22, "rev-vdW-DF2": 0.22, "optB88-vdW": 0.38, "spread": "0.16 eV (73%)"}, "reaction_energy_eV": {"r²SCAN+rVV10": -0.59, "rev-vdW-DF2": -0.53, "optB88-vdW": -0.32, "spread": "0.27 eV (46%)"}, "vibrations": "calculated and estimated", "log10_rate_of_crossing_its_top_per_molecule_per_second": {"r²SCAN+rVV10": [10.8, 11.1, 11.4], "rev-vdW-DF2": [10.8, 11.2, 11.4], "optB88-vdW": [8.9, 9.6, 10.1], "spread": [1.9, 1.6, 1.3]}, "notes_on_the_results": {"doubts": ["By r²SCAN+rVV10 at 250 °C its product mostly falls back, so its rate of crossing is an upper limit on its decomposing by this path.", "In C₆H₁₇N₂Si* → CH₂* + C₅H₁₅N₂Si* nothing was followed to the gas. Its products were reached by no joined path, and may still lie far above their lowest places. So the molecule may decompose nearly as fast as it crosses that top.", "Its reaction energy is that of a lower form of the product, to which no way was calculated."]}}, "loss_by_H₂": {"equation": "C₆H₁₇N₂Si* + H₂ → SiMe₂(NMe₂)₂ + H*", "doubts": ["Some of these results are doubtful; see the notes after them."], "top_eV": {"r²SCAN+rVV10": 0.23, "rev-vdW-DF2": 0.31, "optB88-vdW": 0.35, "spread": "0.12 eV (52%)"}, "reaction_energy_with_the_by_product_in_the_gas_eV": {"r²SCAN+rVV10": 0.63, "rev-vdW-DF2": 0.38, "optB88-vdW": 0.56, "spread": "0.25 eV (40%)"}, "vibrations": "calculated", "log10_rate_per_molecule_per_second": {"r²SCAN+rVV10": [0.7, 1.6, 2.1], "rev-vdW-DF2": [0.1, 0.9, 1.4], "optB88-vdW": [-0.5, 0.5, 1.1], "spread": [1.2, 1.1, 1.0]}, "notes_on_the_results": {"doubts": ["The layer is crowded, in that its weakest molecule gains 1.4 eV less than a lone one in r²SCAN+rVV10. Any one molecule's loss can relieve that, so a fast loss may only thin the layer."]}}}, "SiO₂": {"form": "a layer of SiC₄H₁₂N from SiMe₂(NMe₂)₂, held by Si–O bonds, in place of some of the face's H (SiMe₂(NMe₂)₂ + H* → SiC₄H₁₂N* + C₂H₇N)", "molecules_in_the_cell": 3, "molecules_per_nm2": 2.1, "height_Å": 3.8, "bonds_to_the_face": {"Si–O": {"for_each_molecule": 1.0, "mean_Å": 1.68}}, "share_of_the_face_hidden_from_above": 0.74, "widest_opening_from_above_Å": 4.0, "widest_opening_with_one_missing_Å": 6.1, "face's_protons_left_in_the_cell": {"O–H": 3}, "energy_of_adding_the_first_eV": {"r²SCAN+rVV10": -1.47, "rev-vdW-DF2": -1.4, "optB88-vdW": -1.56, "HSE06-D3(BJ)": -1.49, "ωB97M-V": -1.41, "spread": "0.16 eV (11%)"}, "loss_by_heat": {"equation": "C₄H₁₂NOSi* + H* → C₄H₁₃NOSi", "doubts": ["Some of these results are doubtful; see the notes after them."], "top_eV": {"r²SCAN+rVV10": 2.06, "rev-vdW-DF2": 1.89, "optB88-vdW": 1.96, "HSE06-D3(BJ)": 2.03, "ωB97M-V": 2.03, "spread": "0.17 eV (8%)"}, "reaction_energy_with_the_by_product_in_the_gas_eV": {"r²SCAN+rVV10": 2.52, "rev-vdW-DF2": 2.26, "optB88-vdW": 2.59, "HSE06-D3(BJ)": 2.54, "ωB97M-V": 2.56, "spread": "0.33 eV (13%)"}, "vibrations": "calculated", "log10_rate_per_molecule_per_second": {"r²SCAN+rVV10": [-11.2, -6.6, -3.4], "rev-vdW-DF2": [-9.2, -4.9, -2.0], "optB88-vdW": [-10.5, -5.7, -2.6], "HSE06-D3(BJ)": [-10.9, -6.3, -3.2], "ωB97M-V": [-10.9, -6.3, -3.2], "spread": [2.0, 1.7, 1.4]}, "notes_on_the_results": {"doubts": ["Another proposed path, which might be lower, came to nothing in DFT.", "A path with a saddle 0.22 eV lower was passed over, for its poorer product or its other stages.", "The layer is crowded, in that its weakest molecule gains 0.5 eV less than a lone one in r²SCAN+rVV10. Any one molecule's loss can relieve that, so a fast loss may only thin the layer."]}}, "loss_by_H₂": {"equation": "C₄H₁₂NSi* + H₂ → C₄H₁₃NSi + H*", "doubts": ["Some of these results are doubtful; see the notes after them."], "top_eV": {"r²SCAN+rVV10": 2.58, "rev-vdW-DF2": 2.46, "optB88-vdW": 2.59, "HSE06-D3(BJ)": 2.54, "ωB97M-V": 2.76, "spread": "0.30 eV (12%)"}, "reaction_energy_with_the_by_product_in_the_gas_eV": {"r²SCAN+rVV10": 1.38, "rev-vdW-DF2": 1.21, "optB88-vdW": 1.52, "HSE06-D3(BJ)": 1.34, "ωB97M-V": 1.49, "spread": "0.31 eV (22%)"}, "vibrations": "calculated", "log10_rate_per_molecule_per_second": {"r²SCAN+rVV10": [-27.7, -21.8, -17.7], "rev-vdW-DF2": [-26.4, -20.7, -16.8], "optB88-vdW": [-27.9, -21.9, -17.8], "HSE06-D3(BJ)": [-27.3, -21.4, -17.4], "ωB97M-V": [-30.0, -23.6, -19.2], "spread": [3.6, 2.9, 2.4]}, "notes_on_the_results": {"doubts": ["The layer is crowded, in that its weakest molecule gains 0.5 eV less than a lone one in r²SCAN+rVV10. Any one molecule's loss can relieve that, so a fast loss may only thin the layer."]}}}}, "precursor_on_a_full_layer": {"Ru(0001)": {"note": "These take the layer as given, though r²SCAN+rVV10 doesn't show it to stay at 150 or 250 or 350 °C.", "cell": "1.57 nm², with 178 atoms in the slab and its layer, 2×2 k-points and a cutoff of 540 eV", "whole_molecule": {"held_by": "no bond or hydrogen bond, going by distances", "shortest_distances_Å": {"its O to an inhibitor's H": 2.51}, "height_of_its_Ru_above_the_undisturbed_layer's_highest_heavy_atom_Å": 1.5, "bader_charge_of_the_bound_molecule_e": -0.03, "binding_energy_eV": {"r²SCAN+rVV10": -0.55, "rev-vdW-DF2": -0.44, "optB88-vdW": -0.69, "spread": "0.25 eV (45%)"}, "vibrations": "estimated", "desorption": {"log10_rate_constant_per_second": {"r²SCAN+rVV10": ["at once", "at once", "at once"], "rev-vdW-DF2": ["at once", "at once", "at once"], "optB88-vdW": [11.5, 12.9, "at once"]}}}, "fastest_reaction_by_r²SCAN+rVV10_at_250_C": {"equation": "Ru(dmbd)(CO)₃ → C₉H₉O₃Ru* + H*, by C–H scission", "doubts": ["Some of these results are doubtful; see the notes after them."], "sort": "scission of one of its C–H bonds", "lengths_at_its_top_Å": {"C–H, parting": 1.62}, "barrier_eV": {"r²SCAN+rVV10": 1.28, "rev-vdW-DF2": 1.41, "optB88-vdW": 1.43, "spread": "0.15 eV (12%)"}, "top_eV": {"r²SCAN+rVV10": 0.73, "rev-vdW-DF2": 0.97, "optB88-vdW": 0.74, "spread": "0.24 eV (33%)"}, "reaction_energy_eV": {"r²SCAN+rVV10": -0.25, "rev-vdW-DF2": 0.2, "optB88-vdW": 0.05, "spread": "0.45 eV (180%)"}, "vibrations": "estimated", "log10_prefactor_per_second_at_250_C": 11.9, "notes_on_the_results": {"doubts": ["By r²SCAN+rVV10 at 250 °C its H could return within a second, so its rate holds only if that H is carried off.", "Its saddle wasn't followed down to the reactants and the products.", "The search moved inhibitors by up to 4.0 Å across the face, and the energies include that. No barrier to those moves was calculated, so the layer may block more than this shows."]}}, "log10_rate_of_the_fastest_reaction_per_site_per_second": {"r²SCAN+rVV10": [-10.4, -9.0, -7.9], "rev-vdW-DF2": [-13.3, -11.3, -9.9], "optB88-vdW": [-10.5, -9.0, -8.0], "spread": [2.9, 2.3, 2.0]}, "other_reactions": [{"equation": "[C₆H₁₇N₂Si]* + Ru(dmbd)(CO)₃ → [C₆H₁₇N₂Si]Ru(dmbd)(CO)₂* + CO, where the inhibitor's group is in square brackets", "doubts": ["Some of these results are doubtful; see the notes after them."], "r²SCAN+rVV10": {"top_eV": 1.05, "reaction_energy_with_the_by_product_in_the_gas_eV": 0.93}, "notes_on_the_results": {"doubts": ["Its saddle wasn't followed down to the reactants and the products."]}}]}, "SiO₂": {"cell": "1.45 nm², with 152 atoms in the slab and its layer, 1×1 k-points and a cutoff of 540 eV", "whole_molecule": {"held_by": "no bond or hydrogen bond, going by distances", "shortest_distances_Å": {"its H to an inhibitor's H": 2.21}, "height_of_its_Ru_above_the_undisturbed_layer's_highest_heavy_atom_Å": 1.4, "bader_charge_of_the_bound_molecule_e": -0.01, "binding_energy_eV": {"r²SCAN+rVV10": -0.74, "rev-vdW-DF2": -0.68, "optB88-vdW": -1.02, "HSE06-D3(BJ)": -0.77, "ωB97M-V": -0.81, "spread": "0.34 eV (46%)"}, "vibrations": "estimated", "desorption": {"log10_prefactor_per_second_at_250_C": 18.4, "log10_rate_constant_per_second": {"r²SCAN+rVV10": [11.0, 12.4, "at once"], "rev-vdW-DF2": [11.7, 13.0, "at once"], "optB88-vdW": [7.6, 9.7, 11.1], "HSE06-D3(BJ)": [10.6, 12.1, "at once"], "ωB97M-V": [10.1, 11.7, 12.8], "spread": [4.1, 3.3, null]}}}, "fastest_reaction_by_r²SCAN+rVV10_at_250_C": {"equation": "[C₄H₁₂NSi]* + Ru(dmbd)(CO)₃ → [C₄H₁₂NSi]Ru(dmbd)(CO)₂* + CO, where the inhibitor's group is in square brackets", "doubts": ["Some of these results are doubtful; see the notes after them."], "sort": "an attack at a lone pair of the inhibitor's N", "lengths_at_its_top_Å": {"Ru–C, parting": 2.52, "Ru–N, forming": 2.82}, "barrier_eV": {"r²SCAN+rVV10": 1.78, "rev-vdW-DF2": 1.79, "optB88-vdW": 1.86, "HSE06-D3(BJ)": 1.97, "ωB97M-V": 1.86, "spread": "0.19 eV (11%)"}, "top_eV": {"r²SCAN+rVV10": 1.05, "rev-vdW-DF2": 1.11, "optB88-vdW": 0.84, "HSE06-D3(BJ)": 1.21, "ωB97M-V": 1.05, "spread": "0.37 eV (35%)"}, "reaction_energy_with_the_by_product_in_the_gas_eV": {"r²SCAN+rVV10": 0.69, "rev-vdW-DF2": 0.74, "optB88-vdW": 0.52, "HSE06-D3(BJ)": 0.72, "ωB97M-V": 0.38, "spread": "0.36 eV (52%)"}, "desorption_barrier_of_the_by_product_eV": {"r²SCAN+rVV10": 0.17, "rev-vdW-DF2": 0.16, "optB88-vdW": 0.24, "HSE06-D3(BJ)": 0.19, "ωB97M-V": 0.18, "spread": "0.08 eV (47%)"}, "vibrations": "estimated", "log10_prefactor_per_second_at_250_C": 12.7, "notes_on_the_results": {"doubts": ["Its saddle wasn't followed down to the reactants and the products."]}}, "log10_rate_of_the_fastest_reaction_per_site_per_second": {"r²SCAN+rVV10": [-15.0, -12.5, -10.8], "rev-vdW-DF2": [-15.8, -13.1, -11.3], "optB88-vdW": [-12.6, -10.5, -9.1], "HSE06-D3(BJ)": [-16.9, -14.1, -12.1], "ωB97M-V": [-15.1, -12.6, -10.8], "spread": [4.3, 3.6, 3.0]}, "other_reactions": [{"equation": "O–H* + Ru(dmbd)(CO)₃ → O–Ru(CO)₃(dmbd·H)*", "r²SCAN+rVV10": {"reaction_energy_eV": 0.5}}, {"equation": "Ru(dmbd)(CO)₃ → Ru(dmbd)(CO)₂* + CO", "r²SCAN+rVV10": {"top_eV": 1.4, "reaction_energy_with_the_by_product_in_the_gas_eV": 1.34}}]}}, "precursor_on_a_layer_with_one_molecule_missing": {"Ru(0001)": {"note": "These take the layer as given, though r²SCAN+rVV10 doesn't show it to stay at 150 or 250 or 350 °C.", "cell": "1.57 nm², with 152 atoms in the slab and its layer, 2×2 k-points and a cutoff of 540 eV", "not_searched": ["No further reaction was searched, since in the learned potential the precursor reacts freely with the face itself."], "whole_molecule": {"held_by": "bonding of its C to the face's Ru, bonding of its Ru to the face's Ru and bonding of its O to the face's Ru", "shortest_distances_Å": {"its C to the face's Ru": 1.93}, "height_of_its_Ru_above_the_undisturbed_layer's_highest_heavy_atom_Å": -2.4, "bader_charge_of_the_bound_molecule_e": -1.7, "binding_energy_eV": {"r²SCAN+rVV10": -3.82, "rev-vdW-DF2": -3.16, "optB88-vdW": -3.07, "spread": "0.75 eV (20%)"}, "vibrations": "estimated", "desorption": {"log10_prefactor_per_second_at_250_C": 21.1, "log10_rate_constant_per_second": {"r²SCAN+rVV10": [-23.6, -15.1, -9.3], "rev-vdW-DF2": [-15.7, -8.6, -3.9], "optB88-vdW": [-14.6, -7.8, -3.2], "spread": [9.0, 7.3, 6.1]}}}, "fastest_reaction_by_r²SCAN+rVV10_at_250_C": {"equation": "Ru(dmbd)(CO)₃ → Ru(dmbd)(CO)₂* + CO*", "doubts": ["Some of these results are doubtful; see the notes after them."], "sort": "scission of its Ru–CO bond", "lengths_at_its_top_Å": {"Ru–C, parting": 2.75}, "barrier_eV": {"r²SCAN+rVV10": 0.21, "rev-vdW-DF2": 0.2, "optB88-vdW": 0.18, "spread": "0.03 eV (14%)"}, "top_eV": {"r²SCAN+rVV10": -3.61, "rev-vdW-DF2": -2.95, "optB88-vdW": -2.89, "spread": "0.72 eV (20%)"}, "reaction_energy_eV": {"r²SCAN+rVV10": -3.82, "rev-vdW-DF2": -3.2, "optB88-vdW": -3.17, "spread": "0.65 eV (17%)"}, "vibrations": "estimated", "log10_prefactor_per_second_at_250_C": 12.8, "notes_on_the_results": {"doubts": ["By r²SCAN+rVV10 at 250 °C its product mostly falls back, so its rate rests on the assumed further step, and would be higher if that is quicker, as when its parts move apart on the metal or one of them desorbs."]}}, "log10_rate_of_the_fastest_reaction_per_site_per_second": {"r²SCAN+rVV10": [0.2, 0.2, 0.2], "rev-vdW-DF2": [0.7, 0.6, 0.6], "optB88-vdW": [1.4, 1.2, 1.0], "spread": [1.2, 1.0, 0.8]}}, "SiO₂": {"cell": "1.45 nm², with 135 atoms in the slab and its layer, 1×1 k-points and a cutoff of 540 eV", "not_searched": ["The products of loss of its CO to the gas didn't keep their bonds as DFT relaxed them."], "whole_molecule": {"held_by": "no bond or hydrogen bond, going by distances", "shortest_distances_Å": {"its H to an inhibitor's H": 2.27}, "height_of_its_Ru_above_the_undisturbed_layer's_highest_heavy_atom_Å": 0.9, "bader_charge_of_the_bound_molecule_e": 0.0, "binding_energy_eV": {"r²SCAN+rVV10": -0.64, "rev-vdW-DF2": -0.55, "optB88-vdW": -0.91, "HSE06-D3(BJ)": -0.71, "ωB97M-V": -0.76, "spread": "0.36 eV (56%)"}, "vibrations": "estimated", "desorption": {"log10_rate_constant_per_second": {"r²SCAN+rVV10": [12.1, "at once", "at once"], "rev-vdW-DF2": ["at once", "at once", "at once"], "optB88-vdW": [9.0, 10.8, 12.0], "HSE06-D3(BJ)": [11.3, 12.7, "at once"], "ωB97M-V": [10.7, 12.2, "at once"]}}}, "fastest_reaction_by_r²SCAN+rVV10_at_250_C": {"equation": "[C₄H₁₂NSi]* + Ru(dmbd)(CO)₃ → [C₄H₁₂NSi]Ru(dmbd)(CO)₂* + CO, where the inhibitor's group is in square brackets", "doubts": ["Its way in between the inhibitors wasn't followed all the way from the gas, and may have a higher point.", "Some of these results are doubtful; see the notes after them."], "sort": "an attack at a lone pair of the inhibitor's N", "lengths_at_its_top_Å": {"Ru–C, parting": 2.56, "Ru–N, forming": 2.79}, "barrier_eV": {"r²SCAN+rVV10": 1.85, "rev-vdW-DF2": 1.83, "optB88-vdW": 1.91, "HSE06-D3(BJ)": 2.01, "ωB97M-V": 1.95, "spread": "0.18 eV (10%)"}, "top_eV": {"r²SCAN+rVV10": 1.21, "rev-vdW-DF2": 1.29, "optB88-vdW": 1.0, "HSE06-D3(BJ)": 1.3, "ωB97M-V": 1.19, "spread": "0.30 eV (25%)"}, "reaction_energy_with_the_by_product_in_the_gas_eV": {"r²SCAN+rVV10": 0.97, "rev-vdW-DF2": 1.01, "optB88-vdW": 0.81, "HSE06-D3(BJ)": 0.95, "ωB97M-V": 0.71, "spread": "0.30 eV (31%)"}, "desorption_barrier_of_the_by_product_eV": {"r²SCAN+rVV10": 0.2, "rev-vdW-DF2": 0.17, "optB88-vdW": 0.25, "HSE06-D3(BJ)": 0.2, "ωB97M-V": 0.2, "spread": "0.08 eV (40%)"}, "vibrations": "estimated", "log10_prefactor_per_second_at_250_C": 12.8, "notes_on_the_results": {"doubts": ["Its saddle wasn't followed down to the reactants and the products.", "The search met a form of the layer that lies 0.30 eV below the one that it was given, and its energies count from that."]}}, "log10_rate_of_the_fastest_reaction_per_site_per_second": {"r²SCAN+rVV10": [-16.9, -14.0, -12.1], "rev-vdW-DF2": [-17.8, -14.7, -12.6], "optB88-vdW": [-14.4, -12.0, -10.4], "HSE06-D3(BJ)": [-17.9, -14.9, -12.7], "ωB97M-V": [-16.6, -13.8, -11.9], "spread": [3.5, 2.9, 2.3]}, "other_reactions": [{"equation": "O–H* + Ru(dmbd)(CO)₃ → O–Ru(CO)₃(dmbd·H)*", "r²SCAN+rVV10": {"reaction_energy_eV": -0.28}, "notes_on_the_results": {"doubts": ["The search met a form of the layer that lies 0.30 eV below the one that it was given, and its energies count from that."]}}], "notes_on_the_results": {"doubts": ["The search met a form of the layer that lies 0.30 eV below the one that it was given, and its energies count from that."]}}}, "comparison": {"about": "These are calculated steps on ideal slabs, and no forecast of whether or where a film grows, even where the methods agree. A rule that we built on such steps called 22 of 50 published cases of selective deposition rightly (44%), where always saying “no selectivity” gets 25. What follows comes from the same states as the rates above. The precursor's uptake is how often an empty site gains it for at least a second. Where the bound molecule stays that long, every collision is assumed to count, less any that a calculated saddle before that state turns back. Otherwise it's the collisions times the chance of its likeliest reaction that leaves its central atom there. It has a range where a product can fall back or carry that atom off, or where the whole molecule, if it ignored its neighbours, would fill most sites but leaves within a second, as the further step that uses that state up takes a second or no time. Where r²SCAN+rVV10 has a by-product leave within that second, its calculated exit is the further step, and gives no range. By our own criterion the inhibitor stays where a lone molecule takes the layer's form within 100 s at 100 Pa, and then can't return to the gas within a second. A form that loses an H to a metal, or an acidic one to a bare metallic nitride's N or a metal's adsorbed O (whose hop to the metal is assumed), stays instead unless it's over 0.2 eV uphill in free energy, with that H adsorbed or gone as H₂ at 0.1 Pa, and always where we lack the H's energy. The layer is then taken to be complete, unless heat removes one of its molecules, or takes one over the top of a scission on a metal (other than a β hydrogen's), within a second, which may only thin it, and the precursor then has no rate. Nor has it where a form that wouldn't last crosses such a top, or loses one of two fragments other than H, sooner than it returns to the gas. Otherwise, where no form stays the surface is taken to be clean, though a few molecules may still break there, and where only another form does, whose layer wasn't calculated, the precursor has no rate. A layer is full by our own cut-off on what a further molecule gains, and a missing molecule's site is as it was before the inhibitor came. Further bonds, cross-links and reactions of a molecule's leftover ligands are left out, and only a few sorts of loss were searched. A form that has given off a by-product is assumed not to return, though on a hydroxylated oxide it might, by taking a neighbouring OH's proton.", "the_inhibitor's_fate": {"Ru(0001)": {"note": "These leave out a possible way of decomposing, which wasn't searched.", "r²SCAN+rVV10": ["thins or decomposes", "thins or decomposes", "thins or decomposes"], "rev-vdW-DF2": ["thins or decomposes", "thins or decomposes", "thins or decomposes"], "optB88-vdW": ["thins or decomposes", "thins or decomposes", "thins or decomposes"]}, "SiO₂": {"r²SCAN+rVV10": ["stays", "stays", "stays"], "rev-vdW-DF2": ["stays", "stays", "stays"], "optB88-vdW": ["stays", "stays", "stays"], "HSE06-D3(BJ)": ["stays", "stays", "stays"], "ωB97M-V": ["stays", "stays", "stays"]}}, "at_250_C": {"the inhibitor": "By r²SCAN+rVV10, on Ru(0001) the inhibitor thins or decomposes, and on SiO₂ it stays. On Ru(0001) heat breaks up a better-held molecule of the layer in very roughly 10^-11 s (C₆H₁₇N₂Si* → CH₂* + C₅H₁₅N₂Si*, -0.6 eV), though its fragments may rejoin. What that leaves can differ from the calculated gap. On Ru(0001) H₂ removes a better-held molecule of the layer in about 10^-2 s (C₆H₁₇N₂Si* + H₂ → SiMe₂(NMe₂)₂ + H*, +0.6 eV), which may only thin it, as it's crowded. What that leaves can differ from the calculated gap. On SiO₂ one more molecule would still lower the free energy, by up to 0.5 eV, so a real layer may be denser, and may block better. On SiO₂ each of its molecules keeps a reactive group on its Si, whose further reactions are left out."}}, "run_times": {"about": "Measured hours of all the calculations that this pair draws on, most of which other records share. A card is a GPU.", "programs": ["dft", "dft", "PET-MAD-S 1.6.0", "dft-python", "simple-dftd3 1.7"], "r²SCAN+rVV10": {"core_hours": 1645.49, "card_hours": 0.08}, "rev-vdW-DF2": {"core_hours": 264.42}, "optB88-vdW": {"core_hours": 245.75}, "HSE06-D3(BJ)": {"core_hours": 23.25, "card_hours": 0.1}, "ωB97M-V": {"core_hours": 42.17, "card_hours": 0.33}, "searches, and other runs": {"core_hours": 721.62, "card_hours": 0.21}}}